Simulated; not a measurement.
{"title": "The resistivity that dilute Cl adds to Cu2Al3", "method": "Plane-wave PAW DFT in our DFT code, at 570 eV with a Fermi–Dirac smearing of 0.1 eV. In a small cell of 90 sites, r²SCAN relaxed each defect from one or more shaken starts with no symmetry, and the lowest end was searched for lower electronic and magnetic states in each functional but LAK, which is run without spin, and only where r²SCAN finds no moment. A moment that gains under 0.01 eV is dropped. That form, and up to two within 0.2 eV of it, were then relaxed with their symmetry held in a large cell of 180 sites at the crystal's own lattice, which chose between them. The resistivity is that of a lone defect in the infinite metal, to all orders in the large cell's self-consistent potential (on 3×3×3 k-points), and is averaged over its equivalent sites and orientations. One at.% is one defect for each 100 of the crystal's atoms. Between the sites, a separate search in that small cell began from the host's own relaxed interstitials, with the guest in the place of a neighbouring host atom. Up to five of its lowest new ends were further starts, and were ranked in the large cell too. One is taken if it's lower by about 0.02 eV or more. At the Al site 1a, the Al site 2d and the Cu site, a separate search in that small cell began with the guest in holes beside the empty site, or in the place of an unlike neighbour that had moved onto it. A few of its lowest new ends were further starts, and were ranked in the large cell too. One is taken if it's lower by about 0.02 eV or more. At the Al site 1a, the Al site 2d and the Cu site, a lower form of another sort, with the guest well off that site or a host atom off its own, is given separately, as a pair. Its gain is from the final runs, while the energies of the next lowest ends are the relaxations', so the two can differ. PBEsol, RPBE and LAK take the same structure, scaled to their own volume of the crystal. It's the cold, dilute limit, with no phonons, clusters or Kondo effect, and with no spin–orbit coupling unless that is named.", "our tests": "In our r²SCAN tests on about ten symmetric defects in six good metals, a denser mesh or a smearing of 0.04 eV changed the resistivity by at most 2%, and a cell of half the size by at most 4% (or 5% for one very weak scatterer). On 28 impurities' places, about twice as many fresh starts of the same kinds found nothing lower by more than about 0.01 eV, but other kinds of start often did. The functionals' spread is no bound on the error. Every guest between the sites also had a separate search, which began with it in a host atom's place. That found a lower form for about one in twelve, all in compounds, and their records give that form or tell of it. About half of all the guests between the sites also had a wider search in VASP, which led to a form lower than ours for about 4% of them, so some of the rest probably have one too. Where H, B, C, N, O, F, P, S, Cl or Ar stands for a host atom, it was also searched from farther off that site. That found a lower form or pair at about one site in five, as their records say. Other guests had that search only in a few roomy hosts. About 600 of the searched sites also had a wider search in VASP, which led to a still lower form or pair at about 4% of them, so some of the rest probably have one too.", "lab check": "This method passed its lab check on elemental metals. The main method differed from the measured residual resistivities of 67 solutes and vacancies, in 12 elemental metals, by 30% on average, where our limit for passing is 35%. The 6 vacancies were off by a factor of 1.6 on average (5 too high), and the 12 solutes in cobalt by a factor of 1.6 on average (11 too low). The worst was a magnetic solute, too low by a factor of 4.9 in r²SCAN, but within a quarter in three other functionals. The main method differed from 6 less certain values, among them Ru's only two, by a factor of 2.3 on average. We found no measurement for Rh, Ir or a compound.", "host": {"formula": "Cu2Al3", "structure": "D513", "space group": "P-3m1 (164)", "a, b and c in r²SCAN, Å": [4.102, 4.102, 4.992]}, "defects": [{"defect": "Cl as an extra atom that has pushed Cu off its site", "the added resistivity in the dilute limit, in µΩ·cm per at.%, as a mean over directions": {"r²SCAN": 33.0, "PBEsol": 29.7, "RPBE": 27.0, "LAK": 32.9}, "the methods' range, as % of their mean": 20, "that resistivity along each axis, in r²SCAN": {"a": 29.8, "c": 39.3}, "that resistivity from the small cell, in r²SCAN": {"relaxed": 33.2}, "the relaxed defect, in r²SCAN": {"nearest atoms' distances from it, Å (and those of their sites in the perfect crystal)": ["1 Al at 2.19 (1.81)", "1 Al at 2.27 (1.60)"], "largest move of a host atom, Å": 3.02, "its distance from the nearest site, which is Cu's, Å": 1.12, "host atoms that moved over 1 Å": ["Cu by 3.02 Å, to 2.37 Å from the nearest site, which is Al's"], "swelling of the crystal at a fixed number of sites, Å³, from the stress": 22.0}, "search": {"starts": 7, "of which ended in this form": 1, "next lowest ends, in r²SCAN": [{"eV higher, in the large cell": 1.02, "nearest atoms": {"Al": 4, "Cu": 3}, "shortest distance, Å": 2.29}, {"eV higher, in the large cell": 1.03, "nearest atoms": {"Al": 1, "Cu": 2}, "shortest distance, Å": 2.23}]}, "doubts": ["Some of these results are doubtful; see the notes after them."], "notes_on_the_results": {"doubts": ["A host atom has moved 3.02 Å from its site, so the method is less reliable for it."]}}, {"defect": "Cl off the middle of the Al site 1a", "the added resistivity in the dilute limit, in µΩ·cm per at.%, as a mean over directions": {"r²SCAN": 32.4, "PBEsol": 29.1, "RPBE": 25.7, "LAK": 32.5}, "the methods' range, as % of their mean": 23, "that resistivity along each axis, in r²SCAN": {"a": 30.2, "c": 36.9}, "that resistivity from the small cell, in r²SCAN": {"relaxed": 31.8, "with the host's atoms left on their sites": 32.1}, "the relaxed defect, in r²SCAN": {"nearest atoms' distances from it, Å (and those of their sites in the perfect crystal)": ["3 Cu at 2.55 (2.39)", "3 Al at 2.56 (2.46)", "3 Cu at 3.10 (3.03)"], "largest move of a host atom, Å": 0.16, "distance from the site's middle, Å": 1.09, "swelling of the crystal at a fixed number of sites, Å³, from the stress": 11.8, "Bader charge, e": -0.91, "host atoms' median Bader charges, e": {"Cu": -2.28}}, "search": {"starts": 2, "of which ended in this form": 2}, "doubts": ["Some of these results are doubtful; see the notes after them."], "notes_on_the_results": {"doubts": ["In r²SCAN it's only metastable, since the same atoms are 0.35 eV lower as a pair: Cl at a vacancy of Cu, near Cu on the Al site 1a."]}}, {"defect": "Cl bound to a vacancy on the Al site 2d", "the added resistivity in the dilute limit, in µΩ·cm per at.%, as a mean over directions": {"r²SCAN": 30.4, "PBEsol": 27.9, "RPBE": 25.5, "LAK": 30.6}, "the methods' range, as % of their mean": 18, "that resistivity along each axis, in r²SCAN": {"a": 28.7, "c": 33.9}, "that resistivity from the small cell, in r²SCAN": {"relaxed": 30.5, "with the host's atoms left on their sites": 27.6}, "the relaxed defect, in r²SCAN": {"nearest atoms' distances from it, Å (and those of their sites in the perfect crystal)": ["1 Cu at 2.25 (1.85)", "2 Al at 2.43 (2.30)"], "largest move of a host atom, Å": 0.4, "distance from the site's middle, Å": 0.87, "swelling of the crystal at a fixed number of sites, Å³, from the stress": 12.5, "Bader charge, e": -0.91, "host atoms' median Bader charges, e": {"Cu": -2.29}}, "search": {"starts": 2, "of which ended in this form": 2}, "doubts": ["Some of these results are doubtful; see the notes after them."], "notes_on_the_results": {"doubts": ["In r²SCAN it's only metastable, since the same atoms are 0.17 eV lower as a pair: Cl at a vacancy of Cu, near Cu on the Al site 2d."]}}, {"defect": "Cl bound to a vacancy on the Cu site", "the added resistivity in the dilute limit, in µΩ·cm per at.%, as a mean over directions": {"r²SCAN": 29.8, "PBEsol": 26.5, "RPBE": 24.3, "LAK": 29.7}, "the methods' range, as % of their mean": 20, "that resistivity along each axis, in r²SCAN": {"a": 26.5, "c": 36.2}, "that resistivity from the small cell, in r²SCAN": {"relaxed": 29.1, "with the host's atoms left on their sites": 27.3}, "the relaxed defect, in r²SCAN": {"nearest atoms' distances from it, Å (and those of their sites in the perfect crystal)": ["1 Al at 2.17 (1.77)", "1 Al at 2.29 (1.69)"], "largest move of a host atom, Å": 0.6, "distance from the site's middle, Å": 1.07, "swelling of the crystal at a fixed number of sites, Å³, from the stress": 17.5}, "search": {"starts": 2, "of which ended in this form": 2}, "doubts": ["Some of these results are doubtful; see the notes after them."], "notes_on_the_results": {"doubts": ["In r²SCAN it's only metastable, since the same atoms are 0.11 eV lower as a pair: Cl near the Cu site, with its atom gone and one or more others displaced."]}}], "lower pairs": [{"defect": "Cl at a vacancy of Cu, near Cu on the Al site 1a", "the added resistivity in the dilute limit, in µΩ·cm per at.%, as a mean over directions": {"r²SCAN": 35.5, "PBEsol": 31.6, "RPBE": 28.2, "LAK": 35.4}, "the methods' range, as % of their mean": 22, "its energy less that of Cl off the middle of the Al site 1a, which has the same atoms, eV": {"r²SCAN": -0.35, "PBEsol": -0.27, "RPBE": -0.29}, "that resistivity along each axis, in r²SCAN": {"a": 31.0, "c": 44.6}, "that resistivity from the small cell, in r²SCAN": {"relaxed": 34.3}, "the relaxed defect, in r²SCAN": {"nearest atoms' distances from it, Å (and those of their sites in the perfect crystal)": ["1 Al at 2.18 (1.77)", "1 Al at 2.35 (1.96)", "1 Al at 2.59 (2.32)"], "largest move of a host atom, Å": 2.73, "distance from the site's middle, Å": 2.39, "its distance from the nearest site, which is Cu's, Å": 1.01, "host atoms that moved over 1 Å": ["Cu by 2.73 Å, to 0.43 Å from the nearest site, which is Al's"], "swelling of the crystal at a fixed number of sites, Å³, from the stress": 13.7}, "search": {"starts": 3, "of which ended in this form": 1, "next lowest ends, in r²SCAN": [{"eV higher, in the large cell": 0.33, "nearest atoms": {"Cu": 6, "Al": 3}, "shortest distance, Å": 2.55}]}, "doubts": ["Some of these results are doubtful; see the notes after them."], "notes_on_the_results": {"doubts": ["In r²SCAN the pair is hardly bound, if at all, as its energy is -0.01 eV against two separate defects, Cl bound to a vacancy on the Cu site and Cu on the Al site 1a."]}}, {"defect": "Cl at a vacancy of Cu, near Cu on the Al site 2d", "the added resistivity in the dilute limit, in µΩ·cm per at.%, as a mean over directions": {"r²SCAN": 31.6, "PBEsol": 29.1, "RPBE": 25.7, "LAK": 31.3}, "the methods' range, as % of their mean": 20, "its energy less that of Cl bound to a vacancy on the Al site 2d, which has the same atoms, eV": {"r²SCAN": -0.17, "PBEsol": -0.23, "RPBE": -0.16}, "that resistivity along each axis, in r²SCAN": {"a": 28.0, "c": 38.6}, "that resistivity from the small cell, in r²SCAN": {"relaxed": 31.7}, "the relaxed defect, in r²SCAN": {"nearest atoms' distances from it, Å (and those of their sites in the perfect crystal)": ["1 Cu at 2.16 (0.93)", "2 Al at 2.47 (2.27)"], "largest move of a host atom, Å": 3.06, "distance from the site's middle, Å": 1.55, "its distance from the nearest site, which is Cu's, Å": 0.93, "host atoms that moved over 1 Å": ["Cu by 3.06 Å, to 0.61 Å from the nearest site, which is Al's"], "swelling of the crystal at a fixed number of sites, Å³, from the stress": 12.8, "Bader charge, e": -1.02, "host atoms' median Bader charges, e": {"Cu": -2.28}}, "search": {"starts": 3, "of which ended in this form": 1, "next lowest ends, in r²SCAN": [{"eV higher, in the large cell": 0.17, "nearest atoms": {"Cu": 1, "Al": 2}, "shortest distance, Å": 2.25}]}}, {"defect": "Cl near the Cu site, with its atom gone and one or more others displaced", "the added resistivity in the dilute limit, in µΩ·cm per at.%, as a mean over directions": {"r²SCAN": 34.0, "PBEsol": 31.3, "RPBE": 29.1, "LAK": 33.8}, "the methods' range, as % of their mean": 15, "its energy less that of Cl bound to a vacancy on the Cu site, which has the same atoms, eV": {"r²SCAN": -0.11, "PBEsol": -0.09, "RPBE": -0.23}, "that resistivity along each axis, in r²SCAN": {"a": 31.6, "c": 38.6}, "that resistivity from the small cell, in r²SCAN": {"relaxed": 34.7}, "the relaxed defect, in r²SCAN": {"nearest atoms' distances from it, Å (and those of their sites in the perfect crystal)": ["1 Al at 2.23 (1.83)", "1 Al at 2.63 (2.68)", "1 Al at 2.77 (1.44)"], "largest move of a host atom, Å": 2.09, "distance from the site's middle, Å": 1.35, "its distance from the nearest site, which is Cu's, Å": 1.35, "host atoms that moved over 1 Å": ["Al by 2.09 Å, to 2.09 Å from the nearest site, which is its own"], "swelling of the crystal at a fixed number of sites, Å³, from the stress": 15.0}, "search": {"starts": 3, "of which ended in this form": 1, "next lowest ends, in r²SCAN": [{"eV higher, in the large cell": 0.13, "nearest atoms": {"Al": 2}, "shortest distance, Å": 2.17}]}, "doubts": ["Some of these results are doubtful; see the notes after them."], "notes_on_the_results": {"doubts": ["A host atom has moved 2.09 Å from its site, so the method is less reliable for it."]}}], "where it sits": {"about": "Each place's energy over the lowest one's, in eV, with any host atom that it replaces returned to the crystal. Vibrations are left out, and this doesn't say how much dissolves. Those of the lower pairs that have a displaced host atom are left out of all this, and can be the lowest near a bound. The energies depend on the host's chemical potentials, and are given at the two outer bounds, where one of its own point defects costs nothing. A compound that forms a second phase first can stop an eV or more short of either. A functional is left out if those defects lack it, or if in it they would form by themselves. A place that is lowest at both bounds is lowest at any composition, and otherwise these don't settle it.", "at the bound that is rich in Cu": {"as an extra atom that has pushed Cu off its site": {"r²SCAN": 0.03, "PBEsol": 0.0, "RPBE": 0.0}, "off the middle of the Al site 1a": {"r²SCAN": 0.49, "PBEsol": 0.48, "RPBE": 0.44}, "bound to a vacancy on the Al site 2d": {"r²SCAN": 0.0, "PBEsol": 0.11, "RPBE": 0.11}, "bound to a vacancy on the Cu site": {"r²SCAN": 0.16, "PBEsol": 0.14, "RPBE": 0.1}}, "at the bound that is rich in Al": {"as an extra atom that has pushed Cu off its site": {"r²SCAN": 0.34, "PBEsol": 0.26, "RPBE": 0.22}, "off the middle of the Al site 1a": {"r²SCAN": 1.12, "PBEsol": 1.01, "RPBE": 0.87}, "bound to a vacancy on the Al site 2d": {"r²SCAN": 0.63, "PBEsol": 0.63, "RPBE": 0.54}, "bound to a vacancy on the Cu site": {"r²SCAN": 0.0, "PBEsol": 0.0, "RPBE": 0.0}}, "halfway between those": {"as an extra atom that has pushed Cu off its site": {"r²SCAN": 0.1, "PBEsol": 0.06, "RPBE": 0.06}, "off the middle of the Al site 1a": {"r²SCAN": 0.73, "PBEsol": 0.68, "RPBE": 0.61}, "bound to a vacancy on the Al site 2d": {"r²SCAN": 0.23, "PBEsol": 0.3, "RPBE": 0.27}, "bound to a vacancy on the Cu site": {"r²SCAN": 0.0, "PBEsol": 0.0, "RPBE": 0.0}}}, "series": ["The resistivity of Cl between the sites in conductors for wiring", "The resistivity of foreign atoms between the sites of Cu2Al3", "The resistivity of Cl in place of an atom in conductors for wiring", "The resistivity of foreign atoms on the Al site 1a of Cu2Al3", "The resistivity of foreign atoms on the Al site 2d of Cu2Al3", "The resistivity of foreign atoms on the Cu site of Cu2Al3", "The resistivity of Cl paired with a vacancy or a displaced atom in conductors for wiring"], "structures, in r²SCAN": {"crystal": {"primitive vectors, Å": [[4.1021, 0.0, 0.0], [-2.051, 3.5525, 0.0], [0.0, 0.0, 4.9923]], "atoms, Å": ["Al 0 0 0", "Al 0 2.3683 1.7487", "Al 2.051 1.1842 3.2436", "Cu 0 2.3683 4.1957", "Cu 2.051 1.1842 0.7966"], "supercell, in primitive vectors": [[0, 0, 3], [2, 4, 1], [-2, 2, -1]]}, "Cl as an extra atom that has pushed Cu off its site": {"place in the crystal, Å": [-2.718, 1.569, 1.605], "nearest atoms, from there": ["Cl 0 0 0", "Al 0.746 -0.431 2.01", "Al -1.95 1.126 0.282", "Al 0.64 2.008 -1.82", "Al -1.419 -1.559 -1.82", "Cu -1.475 0.851 -2.469", "Al 2.913 0.831 0.147", "Al 0.737 -2.938 0.147", "Cu -1.481 0.855 2.727", "Al 0.653 -0.377 -3.217", "Cu 2.751 -1.589 1.013", "Al 2.607 -1.505 -1.531", "Cu -1.399 3.197 -0.845", "Cu -3.468 -0.387 -0.845", "Cu 2.726 0.836 -2.371", "Cu 0.639 -2.778 -2.371", "Cu 2.782 0.805 2.595", "Cu 0.694 -2.811 2.595", "Al -1.361 3.249 1.678", "Al -3.494 -0.446 1.678", "Al 0.662 1.958 3.422", "Al -1.364 -1.552 3.422", "Cu 2.676 3.105 -0.823", "Cu -1.351 -3.87 -0.823", "Al 0.666 4.316 0.121", "Al -3.405 -2.735 0.121", "Al -3.496 2.018 -1.733"]}, "Cl off the middle of the Al site 1a": {"place in the crystal, Å": [0.0, 0.0, 0.0], "nearest atoms, from there": ["Cl 0 0 1.09", "Cu 0 2.452 -0.813", "Cu 2.124 -1.226 -0.813", "Cu -2.124 -1.226 -0.813", "Cu 2.188 1.263 0.781", "Cu 0 -2.526 0.781", "Cu -2.188 1.263 0.781", "Al 2.04 1.178 -1.728", "Al 0 -2.355 -1.728", "Al -2.04 1.178 -1.728", "Al 0 2.47 1.751", "Al 2.139 -1.235 1.751", "Al -2.139 -1.235 1.751", "Al 0 2.365 -3.225", "Al 2.048 -1.183 -3.225", "Al -2.048 -1.183 -3.225", "Al 2.101 1.213 3.249", "Al 0 -2.426 3.249", "Al -2.101 1.213 3.249", "Al 4.106 -0.007 -0.031", "Al 2.047 3.559 -0.031", "Al -2.047 3.559 -0.031", "Al 2.059 -3.552 -0.031", "Al -2.059 -3.552 -0.031", "Al -4.106 -0.007 -0.031"]}, "Cl bound to a vacancy on the Al site 2d": {"place in the crystal, Å": [0.0, 2.368, 1.749], "nearest atoms, from there": ["Cl 0.469 0.271 0.675", "Cu 0.001 0 -2.511", "Cu -2.072 -1.196 -0.978", "Cu 2.168 -1.249 -1.076", "Cu 0.002 2.502 -1.076", "Cu -0.059 -0.034 2.84", "Al -2.119 -1.223 1.52", "Al 2.185 -1.263 1.468", "Al -0.001 2.524 1.468", "Al 0.011 -2.352 -1.732", "Al -2.031 1.185 -1.732", "Al 2.062 1.19 -1.849", "Al -2.025 -3.527 -0.001", "Al -4.067 0.01 -0.001", "Al -0.011 -2.418 3.271", "Al -2.1 1.199 3.271", "Al -2.054 3.526 -0.025", "Al 2.026 -3.542 -0.025", "Al 4.112 0.002 -0.027", "Al 2.058 3.56 -0.027", "Al 2.095 1.21 3.401", "Al -2.036 -1.175 -3.476", "Al 2.033 -1.188 -3.52", "Al -0.012 2.354 -3.52", "Cu 2.029 -1.178 4.021", "Cu -0.006 2.346 4.021", "Cu -2.053 -1.185 4.064"]}, "Cl bound to a vacancy on the Cu site": {"place in the crystal, Å": [0.0, 2.368, 4.196], "nearest atoms, from there": ["Cl 0 0.685 -0.817", "Al 0 -2.254 0.693", "Al 0 0.004 2.405", "Al 2.062 1.213 1.01", "Al -2.062 1.213 1.01", "Al 2.186 -1.35 -0.973", "Al -2.186 -1.35 -0.973", "Al 0 -0.15 -2.824", "Cu 2.081 -1.183 1.551", "Cu -2.081 -1.183 1.551", "Cu 0 2.465 1.645", "Al 0 2.959 -1.071", "Cu 4.033 -0.002 0.011", "Cu -4.033 -0.002 0.011", "Cu 2.064 3.568 0.036", "Cu -2.064 3.568 0.036", "Cu 2.048 -3.596 0.002", "Cu -2.048 -3.596 0.002", "Cu 2.092 -1.233 -3.408", "Cu -2.092 -1.233 -3.408", "Cu 0 2.461 -3.523", "Al 2.058 -1.174 4.001", "Al -2.058 -1.174 4.001", "Al 0 2.396 4.04", "Al 4.1 0.002 -2.443", "Al -4.1 0.002 -2.443"]}, "Cl at a vacancy of Cu, near Cu on the Al site 1a": {"place of the site that lost its atom, Å": [0.0, 0.0, 0.0], "nearest atoms, from there": ["Cu -0.06 0.043 0.423", "Cl 1.628 -0.721 -1.593", "Cu -2.038 -1.187 -0.757", "Cu -0.012 2.396 -0.752", "Cu -0.048 -2.431 0.776", "Cu -2.126 1.23 0.795", "Cu 2.09 1.283 0.811", "Al 1.986 -1.145 1.576", "Al -2.012 1.163 -1.708", "Al -2.041 -1.173 1.737", "Al -0.004 2.353 1.741", "Al -0.234 -2.513 -1.767", "Al 2.033 1.588 -1.805", "Al -0.002 -2.383 3.205", "Al -2.058 -1.163 -3.238", "Al 2.069 1.204 3.22", "Al -2.054 1.186 3.235", "Al -0.048 2.382 -3.256", "Al 2.057 -3.487 0.03", "Al 4.088 -0.006 0.149", "Al -4.104 -0.012 0", "Al -2.058 3.569 0.006", "Al -2.089 -3.585 0.064", "Al 2.053 3.612 0.095", "Al 2.094 -1.247 -3.651", "Cu 2.05 -1.181 4.078", "Cu 4.1 2.332 -0.78", "Cu 2.054 1.256 -4.284", "Al 4.247 -2.484 -1.748"]}, "Cl at a vacancy of Cu, near Cu on the Al site 2d": {"place of the site that lost its atom, Å": [0.0, 2.368, 1.749], "nearest atoms, from there": ["Cu -0.031 -0.018 -0.61", "Cl 0.175 0.101 1.54", "Cu -2.157 -1.245 -1", "Cu 2.152 -1.245 -1.027", "Cu -0.002 2.486 -1.027", "Cu 0.005 0.003 -2.857", "Al 1.984 1.145 -1.759", "Al -0.001 -2.295 -1.757", "Al -1.988 1.147 -1.757", "Al -2.204 -1.273 1.449", "Al 2.219 -1.278 1.444", "Al 0.003 2.56 1.444", "Al 4.108 0.011 -0.02", "Al 2.063 3.552 -0.02", "Al -2.064 3.552 -0.026", "Al 2.044 -3.564 -0.026", "Al 0 -2.352 3.377", "Al -2.036 1.176 3.377", "Al -2.052 -3.572 -0.021", "Al -4.12 0.009 -0.021", "Al 2.061 1.19 3.444", "Al -2.05 -1.184 -3.557", "Al 2.054 -1.186 -3.564", "Al -0.001 2.372 -3.564", "Cu -2.089 -1.206 3.995", "Cu 2.103 -1.212 4.024", "Cu 0.002 2.428 4.024", "Al 0 0 4.842"]}, "Cl near the Cu site, with its atom gone and one or more others displaced": {"place of the site that lost its atom, Å": [0.0, 2.368, 4.196], "nearest atoms, from there": ["Cl -0.332 0.578 -1.171", "Al -0.007 -2.237 0.681", "Al -0.007 0.014 2.404", "Al -1.96 1.16 0.808", "Al 2.017 1.176 0.887", "Al 2.258 -1.286 -0.922", "Al -2.32 -1.368 -0.945", "Cu 2.07 -1.186 1.571", "Al 0.001 -2.041 -2.008", "Cu -2.084 -1.191 1.571", "Cu 0.011 2.435 1.612", "Al 0.006 2.779 -1.035", "Cu -4.069 0.027 0.028", "Cu 2.057 3.53 0.017", "Cu 4.093 0.026 0.021", "Cu -2.056 3.569 0.029", "Cu 2.01 -1.245 -3.381", "Cu 2.103 -3.606 0.038", "Cu -2.036 -1.283 -3.414", "Cu -2.111 -3.628 0.043", "Cu -0.002 2.52 -3.541", "Al 2.042 -1.169 4.022", "Al -2.049 -1.171 4.023", "Al 0.006 2.385 4.04", "Al 2.014 1.172 -4.124", "Al -4.076 0.013 -2.461", "Al 4.082 0.008 -2.457"]}}, "run_times": ["r²SCAN relaxation of the perfect crystal in our DFT code (5 atoms): 18 s on 8 vCPUs (AMD EPYC).", "r²SCAN relaxations from several starts, without symmetry, in our DFT code, 8 runs (90 to 91 atoms): 448 to 4,607 s each on 16 vCPUs (AMD EPYC, Intel Xeon).", "r²SCAN relaxation in our DFT code, 9 runs (180 to 181 atoms): 309 to 1,275 s each on 16 vCPUs (AMD EPYC, AMD EPYC 9755, AMD EPYC 9R45, Intel Xeon, Intel Xeon 6975P-C).", "r²SCAN search for lower electronic states in our DFT code, 7 runs (90 to 91 atoms): 271 to 782 s each on 16 vCPUs (AMD EPYC, AMD EPYC 9R45, Intel Xeon, Intel Xeon 6975P-C).", "PBEsol stresses of the perfect crystal, for its volume, in our DFT code (5 atoms): 31 s on 8 vCPUs (AMD EPYC).", "PBEsol search for lower electronic states in our DFT code, 7 runs (90 to 91 atoms): 126 to 461 s each on 16 vCPUs (AMD EPYC, AMD EPYC 9755, Intel Xeon).", "RPBE stresses of the perfect crystal, for its volume, in our DFT code (5 atoms): 31 s on 8 vCPUs (AMD EPYC).", "RPBE search for lower electronic states in our DFT code, 7 runs (90 to 91 atoms): 240 to 479 s each on 16 vCPUs (AMD EPYC, AMD EPYC 9755, Intel Xeon).", "r²SCAN residual resistivity in our DFT code, 17 runs (90 to 181 atoms): 137 to 727 s each on 16 vCPUs (AMD EPYC, AMD EPYC 9755, Intel Xeon, Intel Xeon 6975P-C, Intel Xeon Platinum 8488C).", "PBEsol residual resistivity in our DFT code, 7 runs (180 to 181 atoms): 138 to 567 s each on 16 vCPUs (AMD EPYC, AMD EPYC 9R45, Intel Xeon, Intel Xeon 6975P-C).", "RPBE residual resistivity in our DFT code, 7 runs (180 to 181 atoms): 136 to 427 s each on 16 vCPUs (AMD EPYC, AMD EPYC 9R45, Intel Xeon 6975P-C).", "LAK stresses of the perfect crystal, for its volume, in our DFT code (5 atoms): 39 s on 8 vCPUs (AMD EPYC).", "LAK residual resistivity in our DFT code, 6 runs (180 to 181 atoms): 264 to 787 s each on 16 vCPUs (AMD EPYC, AMD EPYC 9755, Intel Xeon).", "r²SCAN single point on the perfect supercell in our DFT code, 2 runs (90 to 180 atoms): 28 to 33 s each on 16 vCPUs (AMD EPYC).", "PBEsol single point on the perfect supercell in our DFT code (180 atoms): 27 s on 16 vCPUs (AMD EPYC).", "RPBE single point on the perfect supercell in our DFT code (180 atoms): 31 s on 16 vCPUs (AMD EPYC).", "r²SCAN stresses of the perfect crystal, for its volume, in our DFT code (5 atoms): 45 s on 8 vCPUs (AMD EPYC).", "LAK residual resistivity in our DFT code, in which at least one calculation stopped for want of memory: 318 s on 16 vCPUs (AMD EPYC).", "LAK residual resistivity in our DFT code (180 atoms): 26 s on one H100."]}